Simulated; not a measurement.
{"formula": "C6H4CdNO5P", "space_group": "P2_1/c", "property": "effective masses", "method": {"name": "r²SCAN+rVV10 without spin–orbit coupling or phonons, as the bare bands' conductivity masses, averaged over each edge's carriers at 300 K", "program": "The DFT code and BoltzTraP2 26.3.1"}, "notes": ["A carrier's mass is the harmonic mean over directions.", "The distance to the next band is the least at one k-point, among the states within 0.1 eV of the edge.", "A density-of-states mass gives the effective density of states at 300 K, and can lie under the conductivity mass where a band isn't parabolic.", "The remaining notes are on the crystal's structure and ground state.", "The gap in r²SCAN+rVV10 is typically 20 to 30% too narrow, by our tests."], "caution": "Some of these results are doubtful; see the notes after them.", "structure": {"cell": {"a": 9.277, "b": 8.74, "c": 9.828, "beta": 102.84}, "sites": [["N", "4e", 0.1895, 0.2374, 0.4534], ["H", "4e", 0.2351, 0.5482, 0.1753], ["H", "4e", 0.2737, 0.0756, 0.0715], ["H", "4e", 0.3704, -0.0086, 0.2883], ["H", "4e", 0.4682, 0.6154, 0.4626], ["Cd", "4e", 0.045, 0.7091, 0.5197], ["C", "4e", 0.2132, 0.1179, 0.3759], ["C", "4e", 0.3012, 0.17, 0.0106], ["C", "4e", 0.3533, 0.0889, 0.3511], ["C", "4e", 0.3813, 0.678, 0.1232], ["C", "4e", 0.4423, 0.1909, 0.9902], ["C", "4e", 0.4681, 0.1885, 0.4061], ["P", "4e", 0.0555, 0.5034, 0.7982], ["O", "4e", 0.0407, 0.0143, 0.1404], ["O", "4e", 0.0752, 0.5598, 0.1493], ["O", "4e", 0.0984, 0.6661, 0.8418], ["O", "4e", 0.2997, 0.7091, 0.6011], ["O", "4e", 0.3471, 0.5477, 0.1719]], "relaxed_in": "r²SCAN+rVV10", "starting_structure": "a measured one from the Crystallography Open Database"}, "values": {"electron_mass_mₑ": 6.8, "electron_masses_by_direction_mₑ": {"along c": 4.6, "along b": 5.0, "normal to the bc plane": 39}, "electron_density_of_states_mass_mₑ": 5.0, "effective_density_of_conduction_states_at_300_K_per_cm3": 2.8e+20, "conduction_bottom_at": "Γ", "distance_to_the_next_conduction_band_eV": 0.0, "hole_mass_mₑ": 3.4, "hole_masses_by_direction_mₑ": {"along c": 2.3, "along b": 2.4, "normal to the bc plane": 26}, "hole_density_of_states_mass_mₑ": 3.6, "effective_density_of_valence_states_at_300_K_per_cm3": 1.7e+20, "valence_top_at": "Γ", "distance_to_the_next_valence_band_eV": 0.1}, "ground_state": {"method": "r²SCAN+rVV10", "program": "dft", "energy_above_hull_meV_per_atom": 209, "magnetic_order": "none"}, "notes_on_the_results": {"on_the_method": {"known_error": "We have no test on bands as narrow as its electrons' and holes', whose masses depend strongly on the functional, and whose real carriers often hop as small polarons."}}, "run_times": {"this_property": ["r²SCAN+rVV10 single point with band energies, 7 runs (72 atoms, 18 k-points): from 14 s (bands at 1 k-point) to 2.0 min (bands at 320 k-points) on 16 vCPUs (AMD EPYC), summing to 7.8 min.", "BoltzTraP2, band interpolation and Boltzmann transport (72 atoms, 8 bands, 414 irreducible k-points): 15 s on 4 vCPUs (AMD EPYC).", "Together these used 2.1 vCPU-hours."]}}